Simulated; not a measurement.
{"material": "amorphous SiO₂/largely crystalline HfO₂ with an oxide layer of 50% Hg and 50% Mo", "family": "dipole layers between amorphous silica and largely crystalline hafnia", "design": {"dopant": "Mo", "codopant": "Hg", "share": 50}, "added_cations_1e14_per_cm2": {"Hg": 3.63, "Mo": 3.63}, "method": "Learned potentials made this structure. NEP89 quenched the two films, and PET-MAD relaxed them, and then, with every mass set to 25 u, melted the middle of the stack at 5000 K, held it at 3200 K for 4.5 ps, cooled it to 1400 K in 9 ps and then to 100 K, and relaxed it. r²SCAN at 500 eV (PAW, Γ point, dipole correction) then relaxed it for up to 12 steps, towards 0.12 eV/Å. Atoms tagged 0 stayed where the potentials put them, and those tagged 2 moved as one body. The undoped stacks' and crystalline oxides' values were calculated beforehand in the DFT code, with the same PAW files. A threshold shift is the vacuum step of a blank, which is the same stack with a layer of HfO₂, less this stack's.", "check_against_measurements": "This method missed its check: for six elements, differences between mean shifts were 0.32 V off, where 0.25 was allowed and predicting no change gives 0.44. That supports a large change's direction, and not its size. The other quantities are unchecked. No measured shift was compared for Hg. No measured shift was compared for Mo.", "limits": "There is no silicon channel, gate metal or fixed charge, and the layer was put at the interface by hand. The potentials have no explicit long-range electrostatics. PET-MAD's energies favour large dipoles more than r²SCAN's do, so it probably exaggerates differences between layers. The slab's free faces can set its gap. The melt's height is fixed by an assumed volume for each oxide, which the added thickness mostly repeats.", "note": "This is one small glass. Its step scatters from glass to glass by 0.6 to 1.2 V, depending on the layer, so only the mean of many is a prediction. A state's shares are as the DFT code divides it among the atoms, and another division would give other shares.", "zero_of_the_shifts": "The blank only adds HfO₂ to HfO₂, which should shift nothing, yet its vacuum step lies 0.26 ± 0.05 V from that of the stack with no layer, for an unknown cause. So the zero of these shifts is unsure by about that much, and those from the blank were mostly more negative than the measured ones.", "threshold_shift_of_all_cells_V": {"mean": -0.669, "standard_error": 0.073, "cells": 98, "mean_from_the_stack_with_no_layer": -0.416}, "left_out_of_the_mean_because": "the gap was under 0.2 eV", "r2SCAN": {"vacuum_step_hafnia_less_silica_eV": -1.018, "slab_gap_eV": 0.009, "highest_filled_state_shares": {"O": 0.93, "Si": 0.0, "Hf": 0.04, "Mo": 0.0, "Hg": 0.03}, "lowest_empty_state_shares": {"O": 0.69, "Si": 0.0, "Hf": 0.03, "Mo": 0.01, "Hg": 0.27}, "threshold_shift_V": 0.002, "largest_force_left_eV_per_angstrom": 0.114, "dopants": {"Hg": {"effective_coordination_number": 2.04, "oxygen_bond_angstrom": 2.136, "share_of_its_oxygens_on_Si": 0.38, "share_of_its_oxygens_on_Hf": 0.5}, "Mo": {"effective_coordination_number": 4.14, "oxygen_bond_angstrom": 1.796, "share_of_its_oxygens_on_Si": 0.11, "share_of_its_oxygens_on_Hf": 0.67}}, "Si_O_Si_bridges": 45, "oxygens_on_one_Si": 7, "O_O_bonds": 0}, "structure_from_the_learned_potentials": {"cell_angstrom": [10.5, 10.5, 30.0], "elements": "O Si O O O Si Si Si Si O O Si O O O O Si O O O O O O Si O Si O O O O O Si O O O O Si O O Si O O Si O Si Si O O O Si Si Si Si O Si Si O Si O O O Si Si O O O O O O O O O O Hf O O O Hf Hf Hf O O O Hf O O O O Hf Hf Hf Hf O Hf Hf O O O O O Hf Hf O O O Hf Hf Hf O O O O O O O Hf O O O O O O O Hf O O Hf Hf Hf O O Hf O O O O Hf O O O O O O Hf O Mo Mo O O Hg O O Hg O O O O Mo Mo O O O O O O Hg Hg O", "tags": "100111011111110000011000110101110111101010111000010100011101000001110001222211122121211111112122112221212221222211121112211212122111221122112212111111111111111111111111", "positions_angstrom": [[5.356, 2.017, 12.257], [4.524, 10.298, 5.862], [1.972, 4.996, 6.408], [3.186, 10.383, 9.854], [1.873, 5.193, 10.691], [3.99, 2.899, 12.12], [3.104, 3.962, 6.978], [7.875, 9.354, 12.714], [5.684, 0.911, 13.41], [1.102, 8.834, 9.988], [7.929, 8.335, 11.437], [2.343, 9.393, 10.866], [2.736, 2.039, 11.588], [7.223, 4.027, 10.768], [4.598, 0.019, 7.5], [3.506, 0.895, 5.199], [0.924, 6.164, 6.873], [7.426, 4.479, 6.255], [9.435, 8.549, 8.572], [9.999, 4.287, 11.5], [8.455, 2.316, 11.773], [1.912, 10.171, 6.803], [0.801, 6.593, 8.442], [9.848, 1.529, 6.206], [0.785, 6.124, 12.933], [7.298, 6.848, 11.31], [3.828, 8.836, 5.638], [6.784, 1.56, 14.488], [4.62, 3.964, 6.311], [1.415, 1.605, 13.838], [4.16, 6.376, 9.844], [0.103, 7.728, 9.385], [3.237, 8.404, 8.156], [0.304, 1.431, 11.234], [5.739, 7.115, 11.752], [1.802, 4.366, 16.193], [1.519, 1.22, 12.278], [7.57, 10.186, 7.455], [8.089, 5.78, 12.216], [2.565, 8.672, 6.682], [9.045, 10.41, 12.379], [9.697, 3.078, 6.613], [8.408, 4.01, 11.916], [3.33, 8.226, 11.404], [4.66, 7.644, 10.683], [2.15, 1.126, 6.082], [9.974, 0.565, 7.519], [9.91, 5.659, 6.489], [6.497, 2.114, 6.842], [3.35, 5.008, 9.993], [7.138, 0.727, 6.272], [9.235, 1.041, 11.228], [8.919, 4.444, 6.961], [8.658, 4.427, 8.579], [4.135, 9.626, 8.785], [7.286, 4.792, 9.382], [5.242, 8.815, 9.673], [0.455, 5.565, 11.378], [6.092, 4.233, 8.457], [1.845, 10.126, 12.19], [2.488, 2.455, 6.978], [8.942, 10.105, 8.337], [6.124, 3.7, 6.914], [1.508, 7.546, 6.199], [8.492, 1.073, 5.427], [7.258, 6.384, 9.73], [8.791, 0.377, 9.784], [10.183, 6.802, 10.653], [3.309, 4.565, 8.443], [6.03, 0.002, 5.326], [0.724, 1.404, 5.349], [4.186, 4.058, 11.006], [3.629, 2.736, 22.983], [5.379, 3.853, 23.265], [0.132, 5.263, 22.783], [5.372, 5.224, 24.734], [9.03, 3.651, 21.104], [5.641, 2.696, 19.537], [7.291, 7.889, 20.681], [7.132, 1.27, 24.374], [7.13, 0.013, 22.792], [9.244, 0.978, 19.47], [1.878, 10.474, 24.746], [2.885, 1.551, 15.245], [7.127, 7.987, 22.975], [5.454, 8.687, 21.205], [6.021, 1.117, 17.93], [3.361, 0.082, 16.57], [0.294, 3.013, 20.476], [3.567, 8.213, 20.588], [0.248, 6.87, 20.959], [0.062, 9.994, 20.311], [3.618, 5.264, 22.783], [8.426, 4.979, 19.451], [8.883, 3.852, 23.267], [8.876, 5.226, 24.735], [1.643, 9.006, 21.199], [1.945, 3.81, 21.174], [8.885, 10.474, 24.744], [5.38, 10.475, 24.747], [5.377, 9.105, 23.275], [3.529, 5.017, 20.4], [3.626, 0.012, 22.791], [0.506, 9.198, 15.71], [0.132, 2.737, 22.985], [3.623, 6.515, 24.368], [1.88, 3.854, 23.271], [0.544, 5.029, 17.688], [0.131, 0.014, 22.786], [0.126, 7.988, 22.978], [5.383, 2.417, 24.794], [1.872, 7.667, 24.798], [1.048, 6.92, 17.113], [5.132, 3.88, 21.076], [9.127, 5.321, 17.605], [3.631, 1.267, 24.374], [7.342, 3.452, 18.878], [8.404, 0.444, 17.19], [8.887, 9.132, 21.178], [1.882, 2.416, 24.801], [5.377, 7.664, 24.796], [0.566, 10.129, 18.197], [6.798, 1.188, 20.332], [7.124, 6.517, 24.363], [10.489, 3.13, 18.482], [7.122, 5.263, 22.779], [2.637, 0.648, 18.451], [8.878, 9.105, 23.271], [0.132, 1.266, 24.375], [9.304, 2.592, 15.94], [3.383, 9.438, 19.077], [10.124, 1.425, 17.526], [7.134, 2.738, 22.98], [8.873, 7.667, 24.795], [7.078, 6.488, 19.219], [4.433, 6.661, 19.796], [1.875, 9.105, 23.271], [3.625, 7.988, 22.984], [1.235, 1.188, 20.079], [1.526, 1.618, 16.839], [1.876, 5.225, 24.745], [8.881, 2.417, 24.801], [7.188, 9.182, 19.054], [0.125, 6.519, 24.368], [8.218, 8.544, 14.076], [7.795, 2.965, 15.083], [7.4, 0.431, 18.795], [4.328, 0.582, 14.183], [8.247, 3.89, 13.623], [2.081, 4.784, 13.982], [6.838, 3.981, 16.013], [6.429, 10.102, 12.823], [6.252, 7.263, 17.449], [4.845, 4.385, 18.449], [3.765, 2.053, 19.116], [4.159, 5.781, 16.156], [0.007, 8.094, 19.39], [3.657, 4.438, 17.081], [0.079, 8.449, 17.203], [2.454, 4.824, 18.582], [0.117, 5.227, 19.759], [4.051, 2.921, 16.207], [8.939, 8.073, 16.996], [3.626, 3.398, 13.64], [2.229, 6.551, 20.939], [9.78, 7.35, 13.7], [4.805, 9.103, 16.498], [8.732, 6.485, 21.043]]}, "structure_after_r2SCAN": {"cell_angstrom": [10.5, 10.5, 30.0], "elements": "O Si O O O Si Si Si Si O O Si O O O O Si O O O O O O Si O Si O O O O O Si O O O O Si O O Si O O Si O Si Si O O O Si Si Si Si O Si Si O Si O O O Si Si O O O O O O O O O O Hf O O O Hf Hf Hf O O O Hf O O O O Hf Hf Hf Hf O Hf Hf O O O O O Hf Hf O O O Hf Hf Hf O O O O O O O Hf O O O O O O O Hf O O Hf Hf Hf O O Hf O O O O Hf O O O O O O Hf O Mo Mo O O Hg O O Hg O O O O Mo Mo O O O O O O Hg Hg O", "tags": "100111011111110000011000110101110111101010111000010100011101000001110001222211122121211111112122112221212221222211121112211212122111221122112212111111111111111111111111", "positions_angstrom": [[5.336, 1.933, 12.12], [4.524, 10.298, 5.862], [1.972, 4.996, 6.408], [3.18, 10.379, 9.851], [1.87, 5.186, 10.67], [4.003, 2.857, 12.033], [3.104, 3.962, 6.978], [7.879, 9.321, 12.671], [5.666, 0.86, 13.297], [1.099, 8.817, 10.011], [7.957, 8.308, 11.4], [2.344, 9.392, 10.865], [2.707, 2.059, 11.522], [7.213, 4.014, 10.764], [4.598, 0.019, 7.5], [3.506, 0.895, 5.199], [0.924, 6.164, 6.873], [7.426, 4.479, 6.255], [9.435, 8.549, 8.572], [9.991, 4.265, 11.438], [8.434, 2.294, 11.761], [1.912, 10.171, 6.803], [0.801, 6.593, 8.442], [9.848, 1.529, 6.206], [0.77, 6.069, 12.905], [7.294, 6.834, 11.29], [3.828, 8.836, 5.638], [6.722, 1.576, 14.37], [4.62, 3.964, 6.311], [1.431, 1.649, 13.796], [4.149, 6.39, 9.858], [0.1, 7.727, 9.378], [3.237, 8.404, 8.156], [0.283, 1.426, 11.221], [5.747, 7.12, 11.755], [1.873, 4.272, 16.039], [1.512, 1.233, 12.239], [7.57, 10.186, 7.455], [8.079, 5.763, 12.203], [2.565, 8.672, 6.682], [9.041, 10.396, 12.389], [9.697, 3.078, 6.613], [8.415, 3.989, 11.89], [3.342, 8.243, 11.423], [4.663, 7.654, 10.689], [2.15, 1.126, 6.082], [9.974, 0.565, 7.519], [9.91, 5.659, 6.489], [6.497, 2.114, 6.842], [3.353, 5.016, 9.978], [7.138, 0.727, 6.272], [9.22, 1.02, 11.223], [8.919, 4.444, 6.961], [8.658, 4.427, 8.579], [4.135, 9.626, 8.785], [7.286, 4.78, 9.376], [5.243, 8.819, 9.677], [0.441, 5.547, 11.332], [6.092, 4.233, 8.457], [1.85, 10.144, 12.184], [2.488, 2.455, 6.978], [8.942, 10.105, 8.337], [6.124, 3.7, 6.914], [1.508, 7.546, 6.199], [8.492, 1.073, 5.427], [7.246, 6.37, 9.719], [8.774, 0.354, 9.791], [10.165, 6.79, 10.638], [3.309, 4.565, 8.443], [6.03, 0.002, 5.326], [0.724, 1.404, 5.349], [4.199, 4.062, 10.981], [3.542, 2.616, 22.78], [5.292, 3.732, 23.061], [0.045, 5.142, 22.579], [5.285, 5.103, 24.53], [8.968, 3.54, 20.903], [5.619, 2.499, 19.416], [7.094, 7.747, 20.441], [7.044, 1.149, 24.171], [7.042, -0.107, 22.589], [9.209, 0.873, 19.276], [1.791, 10.353, 24.543], [2.932, 1.489, 15.16], [7.039, 7.866, 22.772], [5.371, 8.749, 21.024], [6.158, 1.062, 17.644], [3.344, -0.111, 16.428], [0.245, 2.87, 20.286], [3.528, 8.063, 20.449], [0.171, 6.714, 20.757], [-0.035, 9.874, 20.177], [3.53, 5.143, 22.58], [8.377, 4.864, 19.234], [8.795, 3.731, 23.064], [8.788, 5.106, 24.531], [1.577, 8.878, 20.991], [1.889, 3.691, 20.975], [8.797, 10.354, 24.541], [5.292, 10.354, 24.544], [5.289, 8.984, 23.071], [3.524, 4.878, 20.242], [3.539, -0.108, 22.587], [0.364, 9.196, 15.679], [0.044, 2.616, 22.782], [3.535, 6.394, 24.165], [1.792, 3.734, 23.068], [0.544, 4.876, 17.502], [0.044, -0.106, 22.583], [0.038, 7.868, 22.775], [5.296, 2.296, 24.591], [1.784, 7.547, 24.594], [0.967, 6.826, 16.922], [5.08, 3.667, 20.938], [9.114, 5.126, 17.373], [3.543, 1.147, 24.171], [7.289, 3.331, 18.734], [8.542, 0.024, 17.086], [8.73, 9.011, 20.957], [1.795, 2.296, 24.598], [5.29, 7.544, 24.593], [0.596, 9.949, 18.111], [6.79, 0.988, 20.122], [7.037, 6.397, 24.16], [10.538, 2.973, 18.28], [7.035, 5.142, 22.575], [2.62, 0.39, 18.35], [8.79, 8.984, 23.067], [0.044, 1.145, 24.171], [9.203, 2.365, 15.884], [3.388, 9.125, 18.822], [10.161, 1.228, 17.358], [7.046, 2.617, 22.777], [8.785, 7.546, 24.592], [7.078, 6.396, 18.911], [4.664, 6.489, 20.061], [1.788, 8.984, 23.068], [3.537, 7.867, 22.781], [1.186, 1.047, 19.938], [1.592, 1.452, 16.758], [1.789, 5.104, 24.542], [8.793, 2.297, 24.598], [6.948, 9.012, 18.798], [0.038, 6.398, 24.165], [8.177, 8.484, 14.033], [7.761, 2.929, 15.005], [7.394, 0.236, 18.563], [4.312, 0.522, 14.067], [8.327, 3.878, 13.604], [2.138, 4.703, 13.74], [6.825, 3.964, 15.941], [6.426, 10.049, 12.753], [6.652, 7.1, 16.891], [4.754, 4.22, 18.409], [3.824, 1.725, 18.999], [4.288, 5.74, 16.107], [-0.157, 7.963, 19.205], [3.666, 4.379, 16.945], [-0.046, 8.3, 17.091], [2.445, 4.825, 18.411], [0.038, 5.098, 19.552], [4.096, 2.825, 16.149], [8.847, 7.768, 16.766], [3.686, 3.339, 13.58], [2.165, 6.437, 20.632], [9.739, 7.272, 13.669], [4.726, 8.842, 16.395], [8.607, 6.361, 20.816]]}, "run_times": ["melt and quench of 2 cells with the learned potential PET-MAD, 64 runs (168 atoms): 3,523 to 6,731 s each on 4 vCPUs (AMD EPYC, Intel Xeon).", "r²SCAN relaxation, 121 runs (168 atoms): 166 to 1,417 s each on 16 vCPUs (AMD EPYC, Intel Xeon).", "HSE06 single point, 3 runs (168 atoms): 482 to 1,076 s each on 16 vCPUs (AMD EPYC, Intel Xeon)."]}